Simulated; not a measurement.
{"formula": "Rb3OsCl8", "space_group": "P6_3mc", "property": "relaxed structure and formation energy", "method": {"name": "r²SCAN+rVV10", "program": "dft"}, "notes": ["A learned potential took the relaxation's first steps, and DFT finished it. No distortion of lower symmetry was looked for, except any that an order of spins or orbitals brings, so the crystal may be unstable against one.", "The values with spin–orbit coupling rest on a further run, with no atom moved and the spins started along c. All the others leave it out.", "The hull is built from a list of measured and predicted phases of these elements, in the same method. Most of those were relaxed by a learned potential and then loosely by DFT, which in a few left the potential's cell as it was.", "In our tests the cohesive energies of 22 transition metals missed by 0.4 eV per atom on average, and a compound carries its elements' errors in proportion.", "A label such as Cl1 counts that element's sites, in the structure's order.", "The formation energy is relative to bcc Rb, hcp Os and Cl₂ molecules.", "Our list of phases has no other structure of this formula, so none was compared.", "Its two gaps alone don't show whether spin–orbit coupling has inverted the bands.", "Without a U, the gap in r²SCAN+rVV10 of a compound with moments on an open d shell can be several times too narrow.", "With spin–orbit coupling a gap in r²SCAN+rVV10 is usually too narrow, unless the bands are inverted, so it needn't be nearer the real one than the gap without.", "The magnetic orders were compared without spin–orbit coupling, which is strong on Os, and can change which is lowest.", "r²SCAN+rVV10 can choose the wrong magnetic order, or give one to a crystal that really has none."], "caution": "Some of these results are doubtful; see the notes after them.", "values": {"formation_energy_eV_per_atom": -1.503, "energy_above_hull_meV_per_atom": 41, "cohesive_energy_eV_per_atom": 3.3, "band_gap_eV": 0.37, "gap_is_direct": true, "least_direct_gap_eV": 0.37, "density_g_per_cm3": 3.52, "volume_Å3_per_atom": 28.71, "magnetic_order": "ferromagnetic", "kind_of_order_is_decided_in_this_method": false, "net_moment_μB_per_formula_unit": 3.0, "formation_energy_with_spin_orbit_eV_per_atom": -1.504, "band_gap_with_spin_orbit_eV": 0.24, "dimensions_of_bonding": 3, "is_polar": true, "nearest_neighbours_Å": {"Os–Cl": 2.3, "Rb–Cl": 3.03}, "neighbours": {"Rb": "10 Cl at 3.03 to 3.77 Å", "Os": "6 Cl (3 at 2.30 and 3 at 2.32 Å) [OsCl₆ octahedron]", "Cl1": "6 Rb (3 at 3.31 and 3 at 3.36 Å)", "Cl2": "3 Rb at 3.03 Å", "Cl3": "1 Os at 2.32 Å and 3 Rb (2 at 3.35 and 1 at 3.60 Å)", "Cl4": "1 Os at 2.30 Å and 4 Rb (2 at 3.72 and 2 at 3.77 Å)"}, "lowest_mixture_of_other_formulas": [{"formula": "Rb2OsCl6", "space_group": "I4/mmm", "share_of_atoms": 0.75, "formation_energy_eV_per_atom": -1.515, "structure_is_by_analogy": true}, {"formula": "RbCl3", "space_group": "Pnma", "share_of_atoms": 0.167, "formation_energy_eV_per_atom": -1.3, "structure_is_by_analogy": true}, {"formula": "RbCl", "space_group": "Pm-3m", "share_of_atoms": 0.083, "formation_energy_eV_per_atom": -2.282, "structure_is_from": "the Materials Project"}], "energy_above_that_mixture_meV_per_atom": 41}, "structure": {"cell": {"a": 9.559, "c": 8.709}, "sites": [["Rb", "6c", 0.1525, 0.8475, 0], ["Os", "2b", "1/3", "2/3", 0.4524], ["Cl", "2a", 0, 0, 0.2537], ["Cl", "2b", "1/3", "2/3", 0.9466], ["Cl", "6c", 0.219, 0.781, 0.6067], ["Cl", "6c", 0.4478, 0.5522, 0.3022]], "relaxed_in": "r²SCAN+rVV10", "before_relaxation": {"source": "a calculated one from the Alexandria database", "space_group": "P6_3mc", "cell": {"a": 9.834, "c": 9.258}, "sites": [["Rb", "6c", 0.1523, 0.8477, 0], ["Os", "2b", "1/3", "2/3", 0.4592], ["Cl", "2a", 0, 0, 0.257], ["Cl", "2b", "1/3", "2/3", 0.9668], ["Cl", "6c", 0.2214, 0.7786, 0.6059], ["Cl", "6c", 0.4448, 0.5552, 0.3166]]}}, "notes_on_the_results": {"notes": ["The RbCl in the mixture lies 5 meV per atom below its usual form, which is in space group Fm-3m (COD 9009736).", "The magnetic order is undecided, since the lowest states are too close to rank with confidence.", "The gap depends on the order: in r²SCAN+rVV10 and on the same k-points, another state, with opposed spins and no net moment, has a gap that is 0.05 eV wider.", "The band gap is direct, at Γ. Both edges of the gap belong to the minority spin."], "on_the_method": {"known_error": "On compounds with a large volume per atom in our tests, it missed measured formation enthalpies by 0.06 eV per atom and volumes by 1.7% on average. Its competing phases and elements may have used any of our builds. Put on one zero, their energies agreed within 0.13 meV per atom in nine of ten, but about one magnetic run in fifty ended in another state."}}, "run_times": {"relaxation_and_ground_state": ["The learned potential PET-MAD, first guess at the structure, which DFT may not use (24 atoms): 13 s on 4 vCPUs (Intel Xeon).", "r²SCAN+rVV10 single point, 12 runs (spin-polarised): from 8 s (24 atoms, 3×3×3 k-mesh, light settings) to 97 s (48 atoms, 48 k-points) on 16 vCPUs, summing to 6.7 min.", "r²SCAN+rVV10 single point (24 atoms, 3×3×3 k-mesh, light settings): 15 s on 4 vCPUs (Intel Xeon).", "r²SCAN+rVV10 relaxation (24 atoms, 36 k-points, spin-polarised, 5 steps): 44 s on 16 vCPUs (Intel Xeon).", "r²SCAN+rVV10 single point with band energies, 3 runs (24 atoms, spin-polarised): from 21 s (96 k-points, bands at 3 k-points) to 35 s (96 k-points, bands at 30 k-points) on 16 vCPUs (Intel Xeon), summing to 77 s.", "r²SCAN+rVV10+SOC single point with band energies, 2 runs (24 atoms, 3×3×3 k-mesh): 29 s (with a search for the band edges over many further k-points) and 33 s (bands at 10 k-points) on 16 vCPUs (Intel Xeon).", "Together these used 2.6 vCPU-hours."]}}